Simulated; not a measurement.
{"material": "amorphous BaO on InP", "family": "amorphous insulators on silicon, germanium and other cubic channels", "design": {"channel": "InP", "host": "Ba", "guest": null, "share": 0.1, "nitrogen": 0}, "what": "one periodic stack of amorphous BaO and InP(001), with two interfaces", "formula": "Ba61In48O73P40", "method": "A stack is periodic, with two abrupt interfaces on InP(001), and has no native oxide, interlayer, hydrogen or fixed charge. Both of the channel's faces end in In. The insulator has just enough extra anions to take the electrons of the faces' cut bonds. The insulator was melted and quenched between the faces by the learned potential PET-MAD, with every mass set to 25 u, under restraints that keep the channel whole, its back bonds free of anions, the anions apart and the film unpolarised. Then r²SCAN relaxed it for up to about eight steps at one k-point, with the channel's inner planes held, and lined up the two sides by the potentials at their atoms. The insulator's edges are medians over 6 cells of the glass alone, which PET-MAD quenched and r²SCAN relaxed. They are from PBE0 with 1/ε∞ of exact exchange, in one snapshot of PET-MAD's zero-point and 300 K vibrations. The channel's edges are HSE06's at r²SCAN's lattice, with the valence edge raised as spin–orbit coupling raises r²SCAN's. The code is our DFT code, but for the channel's lattice and spin–orbit shift and the glass's ε∞, which are VASP's.", "check_against_measurements": {"summary": "This method failed its check, against internal photoemission from one group on 12 channels and photoemission from seven groups on silicon. Between channels, a change in the insulator's conduction edge over the channel's valence edge was 0.68 eV off (root mean square), where 0.5 was allowed and predicting no change gives 0.70. A change of insulator was 0.69 eV off for electrons, against 0.64, and 0.87 for holes, against 0.92. Without silica, both were about twice as far off as predicting no change. Against internal photoemission, the conduction edges of insulators other than silica lay 0.5 eV too low on silicon, on average, and 0.5 eV too high on germanium. Barriers for holes were 0.7 eV too high on average, and Al₂O₃'s and HfO₂'s on silicon 0.9 to 2.3 eV too high. Nine of the alloy channels weren't compared, SiGe among them. The channel's gap, which the barrier for electrons subtracts, is unchecked, as are the density, the permittivity and the bonds.", "properties": {}}, "caveats": ["The potential feels no long-range field, and it sets where the ions near the interface end up, and so the interface's dipole. Melting eight pairs again in r²SCAN moved their mean barriers by up to 0.7 eV, and the standard errors leave that out.", "A stack has a gap if r²SCAN gives it over 0.3 eV at its one k-point. The others are averaged in, and the mean is unsound if they are the majority.", "By our own rule, a cell is partly crystallised if its cations' strongest Bragg peak is over half a perfect crystal's. Glassy ones have 0.15 to 0.4 of it, and some lie between.", "The hybrid's gaps of these glasses can miss those of real films by about 2 eV either way. Silica's is 9.9 eV against a measured 8.9 (Afanas'ev and Stesmans, 2000)."], "this_stack": {"electron_barrier_ev": 1.691, "hole_barrier_ev": 0.676, "r2scan_gap_at_one_k_point_ev": 1.262}, "mean_of_all_stacks": {"electron_barrier_ev": 1.563, "hole_barrier_ev": 0.804, "percent_with_a_gap": 100.0}, "partly_crystallised": false, "strongest_bragg_peak_of_the_cations": 0.17, "mean_atom_of_the_channel_faces": {"bonds_to_insulator_anions": 2.0, "bonds_to_insulator_cations": 0.0, "bonds_along_the_face": 0.0, "share_with_under_four_bonds": 0.0}, "largest_force_left_ev_angstrom": 0.053, "quench_ps": 13.8, "structure_from_learned_potential": {"lattice_angstrom": [[11.81, 0.0, 0.0], [0.0, 11.81, 0.0], [0.0, 0.0, 42.141]], "sites_fractional": [["In", 0.0382, 0.0425, 0.3564], ["In", 0.2626, 0.2514, 0.3448], ["In", 0.9893, 0.4897, 0.3498], ["In", 0.2721, 0.7672, 0.3493], ["In", 0.4826, 0.9943, 0.3524], ["In", 0.7634, 0.2535, 0.3491], ["In", 0.4937, 0.4883, 0.3449], ["In", 0.7202, 0.7202, 0.3523], ["P", 0.1275, 0.381, 0.3152], ["P", 0.3785, 0.1176, 0.3128], ["P", 0.1226, 0.8808, 0.3198], ["P", 0.3757, 0.6276, 0.3136], ["P", 0.6287, 0.3657, 0.3143], ["P", 0.8868, 0.1218, 0.3168], ["P", 0.626, 0.8772, 0.3192], ["P", 0.8711, 0.6264, 0.3166], ["In", 0.0005, 0.2514, 0.2802], ["In", 0.2453, 0.9954, 0.28], ["In", 0.9996, 0.753, 0.2817], ["In", 0.2505, 0.5031, 0.2793], ["In", 0.5002, 0.2477, 0.2791], ["In", 0.7531, 0.9997, 0.2818], ["In", 0.5048, 0.7547, 0.2803], ["In", 0.751, 0.4999, 0.2801], ["P", 0.125, 0.125, 0.2452], ["P", 0.375, 0.375, 0.2452], ["P", 0.125, 0.625, 0.2452], ["P", 0.375, 0.875, 0.2452], ["P", 0.625, 0.125, 0.2452], ["P", 0.875, 0.375, 0.2452], ["P", 0.625, 0.625, 0.2452], ["P", 0.875, 0.875, 0.2452], ["In", 0.0, 0.0, 0.2102], ["In", 0.25, 0.25, 0.2102], ["In", 0.0, 0.5, 0.2102], ["In", 0.25, 0.75, 0.2102], ["In", 0.5, 0.0, 0.2102], ["In", 0.75, 0.25, 0.2102], ["In", 0.5, 0.5, 0.2102], ["In", 0.75, 0.75, 0.2102], ["P", 0.125, 0.375, 0.1752], ["P", 0.375, 0.125, 0.1752], ["P", 0.125, 0.875, 0.1752], ["P", 0.375, 0.625, 0.1752], ["P", 0.625, 0.375, 0.1752], ["P", 0.875, 0.125, 0.1752], ["P", 0.625, 0.875, 0.1752], ["P", 0.875, 0.625, 0.1752], ["In", 0.0, 0.25, 0.1401], ["In", 0.25, 0.0, 0.1401], ["In", 0.0, 0.75, 0.1401], ["In", 0.25, 0.5, 0.1401], ["In", 0.5, 0.25, 0.1401], ["In", 0.75, 0.0, 0.1401], ["In", 0.5, 0.75, 0.1401], ["In", 0.75, 0.5, 0.1401], ["P", 0.125, 0.125, 0.1051], ["P", 0.375, 0.375, 0.1051], ["P", 0.125, 0.625, 0.1051], ["P", 0.375, 0.875, 0.1051], ["P", 0.625, 0.125, 0.1051], ["P", 0.875, 0.375, 0.1051], ["P", 0.625, 0.625, 0.1051], ["P", 0.875, 0.875, 0.1051], ["In", 0.0017, 0.9991, 0.0695], ["In", 0.2455, 0.2558, 0.0702], ["In", 0.0011, 0.5057, 0.0692], ["In", 0.2476, 0.7534, 0.0671], ["In", 0.4978, 0.9956, 0.0695], ["In", 0.7491, 0.2513, 0.0721], ["In", 0.499, 0.5011, 0.0705], ["In", 0.7472, 0.7522, 0.07], ["P", 0.1316, 0.3884, 0.0326], ["P", 0.3661, 0.1226, 0.0362], ["P", 0.1195, 0.8843, 0.0288], ["P", 0.382, 0.6229, 0.033], ["P", 0.6283, 0.3737, 0.0371], ["P", 0.872, 0.1307, 0.037], ["P", 0.6184, 0.8673, 0.0325], ["P", 0.8759, 0.6348, 0.0336], ["In", 0.9845, 0.2696, 0.0041], ["In", 0.2142, 0.0549, 0.9974], ["In", 0.9522, 0.7904, 0.9962], ["In", 0.2971, 0.4716, 0.9967], ["In", 0.5062, 0.2397, 0.0056], ["In", 0.7374, 0.0134, 0.004], ["In", 0.5355, 0.7067, 0.9958], ["In", 0.7563, 0.4949, 0.0027], ["Ba", 0.741, 0.7544, 0.7201], ["Ba", 0.8517, 0.7902, 0.4875], ["O", 0.4172, 0.9695, 0.731], ["Ba", 0.7508, 0.4014, 0.5008], ["O", 0.1545, 0.1633, 0.3755], ["O", 0.5106, 0.0701, 0.395], ["Ba", 0.0323, 0.5334, 0.4697], ["Ba", 0.8603, 0.44, 0.7513], ["O", 0.8326, 0.0631, 0.6105], ["O", 0.0385, 0.54, 0.8923], ["O", 0.4311, 0.6091, 0.8734], ["O", 0.4475, 0.0101, 0.889], ["O", 0.4278, 0.5156, 0.428], ["Ba", 0.747, 0.077, 0.5111], ["Ba", 0.9238, 0.9477, 0.6578], ["Ba", 0.9166, 0.4817, 0.8504], ["Ba", 0.5136, 0.8538, 0.4956], ["Ba", 0.3266, 0.2333, 0.9264], ["O", 0.2688, 0.2164, 0.8693], ["O", 0.4313, 0.3206, 0.8104], ["O", 0.4002, 0.3434, 0.9791], ["Ba", 0.2517, 0.9995, 0.8645], ["Ba", 0.2423, 0.479, 0.4015], ["O", 0.0163, 0.7227, 0.9556], ["O", 0.7682, 0.8443, 0.8639], ["O", 0.8346, 0.2272, 0.7573], ["O", 0.6017, 0.8363, 0.6246], ["O", 0.1523, 0.5853, 0.6514], ["O", 0.8644, 0.3858, 0.4497], ["Ba", 0.3757, 0.8025, 0.7688], ["O", 0.0192, 0.3749, 0.5885], ["O", 0.6226, 0.0572, 0.8246], ["Ba", 0.3817, 0.1118, 0.7798], ["O", 0.8041, 0.9505, 0.7212], ["Ba", 0.7979, 0.7818, 0.8071], ["O", 0.2513, 0.834, 0.5661], ["Ba", 0.4076, 0.149, 0.5112], ["O", 0.3851, 0.2283, 0.4528], ["O", 0.4078, 0.0478, 0.6444], ["O", 0.6022, 0.5976, 0.3705], ["Ba", 0.1275, 0.7386, 0.6104], ["O", 0.9284, 0.7616, 0.5907], ["Ba", 0.6187, 0.0415, 0.5993], ["O", 0.3825, 0.3645, 0.3662], ["Ba", 0.4791, 0.5318, 0.9269], ["O", 0.8751, 0.5788, 0.5061], ["O", 0.0169, 0.5433, 0.3959], ["Ba", 0.4649, 0.7045, 0.4107], ["Ba", 0.393, 0.4372, 0.4825], ["O", 0.184, 0.4551, 0.5084], ["Ba", 0.5365, 0.8679, 0.8478], ["O", 0.2501, 0.681, 0.391], ["O", 0.3801, 0.8747, 0.3732], ["O", 0.8673, 0.7414, 0.6732], ["Ba", 0.0854, 0.3871, 0.6445], ["O", 0.1256, 0.9274, 0.6343], ["Ba", 0.9479, 0.7526, 0.8918], ["Ba", 0.8386, 0.1849, 0.6994], ["Ba", 0.1559, 0.2651, 0.7177], ["Ba", 0.7017, 0.0655, 0.7688], ["O", 0.4486, 0.6586, 0.5231], ["O", 0.9629, 0.6695, 0.8324], ["Ba", 0.5444, 0.4385, 0.5701], ["O", 0.5389, 0.3393, 0.5149], ["O", 0.5788, 0.2628, 0.6025], ["Ba", 0.1684, 0.9187, 0.5105], ["Ba", 0.478, 0.2456, 0.6541], ["O", 0.8468, 0.1428, 0.9112], ["Ba", 0.0419, 0.5102, 0.9492], ["Ba", 0.0745, 0.2828, 0.5363], ["Ba", 0.0259, 0.7732, 0.4038], ["O", 0.9858, 0.3925, 0.7053], ["O", 0.6405, 0.1516, 0.6836], ["Ba", 0.9676, 0.9661, 0.5743], ["O", 0.8708, 0.3807, 0.9791], ["Ba", 0.2679, 0.0279, 0.5971], ["Ba", 0.4803, 0.5453, 0.8185], ["Ba", 0.2385, 0.9577, 0.6891], ["Ba", 0.002, 0.9401, 0.7474], ["Ba", 0.4669, 0.7729, 0.5797], ["Ba", 0.9861, 0.0323, 0.9379], ["Ba", 0.7135, 0.2652, 0.9396], ["O", 0.4554, 0.761, 0.9558], ["O", 0.3416, 0.9628, 0.4783], ["O", 0.7367, 0.1996, 0.3947], ["O", 0.8857, 0.9971, 0.7989], ["Ba", 0.3507, 0.5466, 0.6551], ["O", 0.1827, 0.1946, 0.7749], ["Ba", 0.225, 0.6473, 0.8678], ["O", 0.872, 0.3759, 0.3675], ["O", 0.788, 0.7525, 0.3961], ["Ba", 0.7938, 0.5224, 0.4084], ["O", 0.2707, 0.5853, 0.8112], ["Ba", 0.7306, 0.9761, 0.4088], ["O", 0.8503, 0.2586, 0.5349], ["Ba", 0.2705, 0.6071, 0.5451], ["Ba", 0.7582, 0.6957, 0.6222], ["O", 0.0316, 0.7473, 0.4603], ["O", 0.7411, 0.5071, 0.5845], ["O", 0.5282, 0.3115, 0.9118], ["Ba", 0.3158, 0.0517, 0.4247], ["O", 0.5748, 0.7343, 0.793], ["O", 0.0535, 0.0792, 0.7015], ["O", 0.6387, 0.5811, 0.9757], ["O", 0.2569, 0.5378, 0.9529], ["Ba", 0.4975, 0.9658, 0.9435], ["Ba", 0.0833, 0.6283, 0.7854], ["Ba", 0.5276, 0.2777, 0.4114], ["O", 0.3848, 0.5831, 0.5982], ["Ba", 0.9889, 0.1959, 0.7969], ["O", 0.9963, 0.4227, 0.7981], ["O", 0.6188, 0.1244, 0.9808], ["O", 0.6928, 0.9351, 0.4658], ["O", 0.285, 0.0107, 0.9548], ["O", 0.0913, 0.165, 0.9769], ["Ba", 0.8002, 0.0427, 0.8565], ["Ba", 0.9254, 0.5608, 0.5626], ["Ba", 0.2355, 0.3487, 0.8225], ["Ba", 0.2324, 0.7841, 0.9494], ["Ba", 0.9394, 0.2392, 0.4133], ["O", 0.8908, 0.6688, 0.751], ["O", 0.3486, 0.9358, 0.813], ["O", 0.5619, 0.9904, 0.5399], ["O", 0.9182, 0.9551, 0.519], ["O", 0.1562, 0.7973, 0.7277], ["Ba", 0.5565, 0.9647, 0.682], ["O", 0.1418, 0.8406, 0.8953], ["O", 0.282, 0.353, 0.6683], ["Ba", 0.8104, 0.2862, 0.5928], ["Ba", 0.0349, 0.6474, 0.6991], ["Ba", 0.5038, 0.2063, 0.8582], ["O", 0.2007, 0.1038, 0.5421], ["O", 0.9602, 0.9999, 0.3977], ["O", 0.8547, 0.9225, 0.9768]]}, "structure_after_r2scan": {"lattice_angstrom": [[11.81, 0.0, 0.0], [0.0, 11.81, 0.0], [0.0, 0.0, 42.141]], "sites_fractional": [["In", 0.037, 0.0388, 0.3571], ["In", 0.2601, 0.2494, 0.3457], ["In", 0.9849, 0.4849, 0.3503], ["In", 0.2715, 0.7642, 0.3499], ["In", 0.4832, 0.9903, 0.3539], ["In", 0.762, 0.2504, 0.3492], ["In", 0.4913, 0.4858, 0.3457], ["In", 0.7163, 0.716, 0.3524], ["P", 0.1262, 0.3796, 0.3153], ["P", 0.3792, 0.116, 0.3139], ["P", 0.1229, 0.8796, 0.3199], ["P", 0.3753, 0.6257, 0.3136], ["P", 0.6269, 0.3645, 0.3145], ["P", 0.8873, 0.1202, 0.3167], ["P", 0.6253, 0.8757, 0.3191], ["P", 0.8698, 0.6243, 0.3166], ["In", 0.0, 0.2507, 0.2805], ["In", 0.2457, 0.9952, 0.2806], ["In", 0.9988, 0.7521, 0.2822], ["In", 0.2495, 0.5018, 0.2796], ["In", 0.4987, 0.2463, 0.2795], ["In", 0.7529, 0.9989, 0.2821], ["In", 0.504, 0.7541, 0.2807], ["In", 0.75, 0.4984, 0.2805], ["P", 0.125, 0.125, 0.2452], ["P", 0.375, 0.375, 0.2452], ["P", 0.125, 0.625, 0.2452], ["P", 0.375, 0.875, 0.2452], ["P", 0.625, 0.125, 0.2452], ["P", 0.875, 0.375, 0.2452], ["P", 0.625, 0.625, 0.2452], ["P", 0.875, 0.875, 0.2452], ["In", 0.0, 0.0, 0.2102], ["In", 0.25, 0.25, 0.2102], ["In", 0.0, 0.5, 0.2102], ["In", 0.25, 0.75, 0.2102], ["In", 0.5, 0.0, 0.2102], ["In", 0.75, 0.25, 0.2102], ["In", 0.5, 0.5, 0.2102], ["In", 0.75, 0.75, 0.2102], ["P", 0.125, 0.375, 0.1752], ["P", 0.375, 0.125, 0.1752], ["P", 0.125, 0.875, 0.1752], ["P", 0.375, 0.625, 0.1752], ["P", 0.625, 0.375, 0.1752], ["P", 0.875, 0.125, 0.1752], ["P", 0.625, 0.875, 0.1752], ["P", 0.875, 0.625, 0.1752], ["In", 0.0, 0.25, 0.1401], ["In", 0.25, 0.0, 0.1401], ["In", 0.0, 0.75, 0.1401], ["In", 0.25, 0.5, 0.1401], ["In", 0.5, 0.25, 0.1401], ["In", 0.75, 0.0, 0.1401], ["In", 0.5, 0.75, 0.1401], ["In", 0.75, 0.5, 0.1401], ["P", 0.125, 0.125, 0.1051], ["P", 0.375, 0.375, 0.1051], ["P", 0.125, 0.625, 0.1051], ["P", 0.375, 0.875, 0.1051], ["P", 0.625, 0.125, 0.1051], ["P", 0.875, 0.375, 0.1051], ["P", 0.625, 0.625, 0.1051], ["P", 0.875, 0.875, 0.1051], ["In", 0.0021, 0.9983, 0.0695], ["In", 0.2465, 0.2544, 0.0699], ["In", 0.0018, 0.5047, 0.0689], ["In", 0.2476, 0.7527, 0.067], ["In", 0.4973, 0.9958, 0.0692], ["In", 0.749, 0.2511, 0.072], ["In", 0.4995, 0.5004, 0.0706], ["In", 0.7474, 0.7517, 0.0698], ["P", 0.1306, 0.3846, 0.0323], ["P", 0.3664, 0.1224, 0.0355], ["P", 0.119, 0.8826, 0.0294], ["P", 0.3813, 0.6206, 0.0335], ["P", 0.6273, 0.3724, 0.0371], ["P", 0.871, 0.129, 0.0374], ["P", 0.618, 0.8668, 0.0325], ["P", 0.8751, 0.6327, 0.0336], ["In", 0.9833, 0.2643, 0.0033], ["In", 0.2126, 0.0513, 0.997], ["In", 0.9507, 0.7905, 0.9965], ["In", 0.2967, 0.4684, 0.997], ["In", 0.5073, 0.2393, 0.0044], ["In", 0.7374, 0.0134, 0.0035], ["In", 0.5344, 0.7043, 0.9963], ["In", 0.756, 0.4914, 0.0023], ["Ba", 0.7343, 0.7166, 0.719], ["Ba", 0.8655, 0.7797, 0.4926], ["O", 0.4006, 0.9362, 0.7342], ["Ba", 0.7481, 0.3903, 0.5044], ["O", 0.15, 0.1624, 0.3757], ["O", 0.5143, 0.0581, 0.3973], ["Ba", 0.0284, 0.514, 0.4717], ["Ba", 0.8569, 0.4107, 0.7552], ["O", 0.8368, 0.0516, 0.6185], ["O", 0.0303, 0.5374, 0.8948], ["O", 0.4147, 0.6251, 0.877], ["O", 0.441, 0.0103, 0.8914], ["O", 0.4235, 0.5116, 0.4299], ["Ba", 0.7697, 0.0618, 0.5153], ["Ba", 0.918, 0.9172, 0.6634], ["Ba", 0.9101, 0.4593, 0.8546], ["Ba", 0.5296, 0.8398, 0.502], ["Ba", 0.3361, 0.2216, 0.9254], ["O", 0.2674, 0.2124, 0.8697], ["O", 0.4301, 0.3095, 0.8104], ["O", 0.4013, 0.3436, 0.9779], ["Ba", 0.2429, 0.9955, 0.8667], ["Ba", 0.2382, 0.4782, 0.4027], ["O", 0.0136, 0.7209, 0.9563], ["O", 0.7425, 0.8267, 0.8653], ["O", 0.8442, 0.1985, 0.7581], ["O", 0.6126, 0.8114, 0.6344], ["O", 0.1612, 0.5633, 0.6578], ["O", 0.8555, 0.3776, 0.4505], ["Ba", 0.3551, 0.7688, 0.7733], ["O", 0.0259, 0.3644, 0.5915], ["O", 0.5924, 0.0389, 0.8205], ["Ba", 0.3795, 0.0782, 0.7826], ["O", 0.7861, 0.9143, 0.7216], ["Ba", 0.7736, 0.7573, 0.8083], ["O", 0.2541, 0.8201, 0.5729], ["Ba", 0.429, 0.1329, 0.5184], ["O", 0.3928, 0.2195, 0.454], ["O", 0.4319, 0.0281, 0.644], ["O", 0.5993, 0.5941, 0.3714], ["Ba", 0.1321, 0.7149, 0.6159], ["O", 0.9314, 0.7408, 0.5944], ["Ba", 0.622, 0.0237, 0.605], ["O", 0.3797, 0.3633, 0.3667], ["Ba", 0.4729, 0.5328, 0.9283], ["O", 0.8755, 0.5656, 0.5082], ["O", 0.0156, 0.5359, 0.3962], ["Ba", 0.4623, 0.7012, 0.4122], ["Ba", 0.3883, 0.4133, 0.4837], ["O", 0.1868, 0.4432, 0.5112], ["Ba", 0.5142, 0.8423, 0.8509], ["O", 0.2453, 0.6801, 0.3915], ["O", 0.3827, 0.8676, 0.3735], ["O", 0.8757, 0.7046, 0.6766], ["Ba", 0.0882, 0.3658, 0.6478], ["O", 0.124, 0.9038, 0.64], ["Ba", 0.9291, 0.7447, 0.8926], ["Ba", 0.8365, 0.1673, 0.6992], ["Ba", 0.1456, 0.2329, 0.7209], ["Ba", 0.6895, 0.0507, 0.7658], ["O", 0.4612, 0.6598, 0.5327], ["O", 0.9387, 0.6493, 0.8355], ["Ba", 0.5452, 0.4196, 0.5761], ["O", 0.5343, 0.3298, 0.52], ["O", 0.5936, 0.246, 0.6099], ["Ba", 0.1845, 0.9175, 0.5194], ["Ba", 0.4838, 0.2233, 0.6614], ["O", 0.8448, 0.1307, 0.9073], ["Ba", 0.0408, 0.5089, 0.9512], ["Ba", 0.0861, 0.2699, 0.5406], ["Ba", 0.0231, 0.7649, 0.4038], ["O", 0.9787, 0.3681, 0.7069], ["O", 0.6295, 0.1349, 0.6996], ["Ba", 0.9698, 0.9446, 0.5822], ["O", 0.8691, 0.3759, 0.9787], ["Ba", 0.2679, 0.0149, 0.6054], ["Ba", 0.4697, 0.5285, 0.8245], ["Ba", 0.2226, 0.9189, 0.6973], ["Ba", 0.9778, 0.9084, 0.7511], ["Ba", 0.4678, 0.7562, 0.5889], ["Ba", 0.989, 0.0228, 0.935], ["Ba", 0.7179, 0.2584, 0.937], ["O", 0.4534, 0.756, 0.9565], ["O", 0.3575, 0.95, 0.4832], ["O", 0.7342, 0.1925, 0.3942], ["O", 0.8669, 0.9728, 0.8011], ["Ba", 0.3554, 0.5154, 0.6599], ["O", 0.1788, 0.172, 0.7777], ["Ba", 0.2106, 0.6483, 0.8681], ["O", 0.8669, 0.3737, 0.3682], ["O", 0.7833, 0.7499, 0.3959], ["Ba", 0.7925, 0.5215, 0.4107], ["O", 0.2596, 0.5711, 0.8137], ["Ba", 0.7326, 0.9673, 0.4118], ["O", 0.8586, 0.2498, 0.5367], ["Ba", 0.2805, 0.5941, 0.5486], ["Ba", 0.7631, 0.6675, 0.6258], ["O", 0.0206, 0.7195, 0.4586], ["O", 0.7451, 0.4863, 0.5872], ["O", 0.536, 0.3143, 0.9095], ["Ba", 0.3258, 0.0394, 0.4304], ["O", 0.5565, 0.7051, 0.7991], ["O", 0.042, 0.0452, 0.7063], ["O", 0.6387, 0.5806, 0.9759], ["O", 0.2552, 0.541, 0.9545], ["Ba", 0.4994, 0.9589, 0.9443], ["Ba", 0.0653, 0.6143, 0.7892], ["Ba", 0.5278, 0.2704, 0.411], ["O", 0.3843, 0.5648, 0.6035], ["Ba", 0.9841, 0.1653, 0.8003], ["O", 0.9894, 0.3968, 0.8025], ["O", 0.6189, 0.1235, 0.9799], ["O", 0.7093, 0.9221, 0.4698], ["O", 0.285, 0.0052, 0.9552], ["O", 0.0882, 0.1583, 0.9764], ["Ba", 0.7703, 0.024, 0.8551], ["Ba", 0.9296, 0.5426, 0.5648], ["Ba", 0.2289, 0.3343, 0.8202], ["Ba", 0.228, 0.7817, 0.9485], ["Ba", 0.9355, 0.2332, 0.414], ["O", 0.8771, 0.6414, 0.7541], ["O", 0.3289, 0.9068, 0.8173], ["O", 0.5808, 0.9848, 0.5438], ["O", 0.9477, 0.9449, 0.5242], ["O", 0.1451, 0.7652, 0.7369], ["Ba", 0.5529, 0.9403, 0.688], ["O", 0.1191, 0.85, 0.8973], ["O", 0.2819, 0.322, 0.6717], ["Ba", 0.8158, 0.2708, 0.5958], ["Ba", 0.0341, 0.6096, 0.7045], ["Ba", 0.4988, 0.1959, 0.8565], ["O", 0.2273, 0.0984, 0.5485], ["O", 0.9593, 0.9961, 0.3982], ["O", 0.8544, 0.9223, 0.9767]]}, "definitions": "The barrier for holes is the channel's valence edge less the insulator's, and that for electrons is the insulator's conduction edge less the channel's. By our own rule, the glass's valence edge passes over one filled level for every 20 anions, which in oxides usually puts it 0.2 to 0.7 eV under the highest, and with nitrogen can put it further. Its conduction edge passes over up to as many empty levels that are spread over fewer than ten atoms.", "run_times": ["r²SCAN and HSE06 on the channel's crystal in our DFT code (8 atoms): 28 s on 16 vCPUs (AMD EPYC).", "melt, quench and vibrations of the glass with PET-MAD, 6 runs (88 atoms): 935 to 1,506 s each on 4 vCPUs (AMD EPYC).", "r²SCAN relaxation of the glass in our DFT code, 6 runs (88 atoms): 201 to 2,735 s each on 16 vCPUs (AMD EPYC, Intel Xeon).", "levels of the glass in our DFT code, once with HSE06 and twice with dielectric-dependent PBE0, 6 runs (88 atoms): 299 to 526 s each on 16 vCPUs (AMD EPYC, Intel Xeon).", "melt and quench of the insulator on the channel with PET-MAD, 10 runs (222 atoms): 488 to 3,494 s each on 16 vCPUs (AMD EPYC, Intel Xeon).", "r²SCAN relaxation of the stack in our DFT code, 10 runs (222 atoms): 439 to 850 s each on 16 vCPUs (AMD EPYC, Intel Xeon)."]}